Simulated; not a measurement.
{"formula": "Zr3SiC", "space_group": "Cmcm", "property": "electric field gradients and quadrupole couplings", "method": {"name": "r²SCAN", "program": "dft", "known_error": "In our tests on 74 crystals, 83 quadrupole couplings of various elements lay typically 10% from the measured ones, and within 25% four times in five, though small ones can be far off."}, "notes": ["The gradients are for atoms at rest. Vzz is the tensor's principal value of largest size. A coupling is the size of eQVzz/h, for the isotope's tabulated quadrupole moment Q (Stone, IAEA, INDC(NDS)-0833, 2021). A site's number counts its element's sites in the structure's order."], "caution": "Some of these results are doubtful; see the notes after them.", "values": {"sites": {"Zr1": {"Vzz_1e21_V_per_m2": 13.3, "asymmetry": 0.89, "Vzz_axis": "along b", "isotope": "91Zr", "quadrupole_coupling_size_MHz": 56.8, "highest_NQR_line_MHz": 15.3}, "Zr2": {"Vzz_1e21_V_per_m2": 5.39, "asymmetry": 0.2, "Vzz_axis": "at 87° to its shortest bond (to C)", "isotope": "91Zr", "quadrupole_coupling_size_MHz": 22.9, "highest_NQR_line_MHz": 6.83}, "Si": {"Vzz_1e21_V_per_m2": -1.11, "asymmetry": 0.66}, "C": {"Vzz_1e21_V_per_m2": -0.35, "asymmetry": 0.21}}}, "structure": {"cell": {"a": 3.491, "b": 11.212, "c": 8.821}, "sites": [["Zr", "4c", 0, 0.0583, 0.25], ["Zr", "8f", 0, 0.3689, 0.0512], ["Si", "4c", 0, 0.7489, 0.25], ["C", "4a", 0, 0, 0]], "relaxed_in": "r²SCAN", "starting_structure": "a calculated one from the Alexandria database"}, "ground_state": {"method": "r²SCAN", "program": "dft", "energy_above_hull_meV_per_atom": 29, "magnetic_order": "none"}, "notes_on_the_results": {"notes": ["At Si and C, a coarser mesh of k-points may change the gradient by up to a quarter, or by 0.04 × 10²¹ V/m² where it is small.", "Where the asymmetry is near 1, Vzz's sign and axis say little."]}, "run_times": {"this_property": ["r²SCAN single point with electric field gradients, 2 runs (10 atoms): 6 s (1,080 k-points) and 13 s (2,304 k-points) on 16 vCPUs (AMD EPYC)."]}}